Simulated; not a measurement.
{"formula": "SrMg3Pt", "space_group": "P2_1/m", "property": "relaxed structure and formation energy", "method": {"name": "r²SCAN", "program": "our DFT code", "known_error": "On alloys and other crystals with few anions or none in our tests, it missed measured formation enthalpies by 0.05 eV per atom and volumes by 1.5% on average. Its competing phases and elements may have used any of our builds. Put on one zero, their energies agreed within 0.13 meV per atom in nine of ten, but about one magnetic run in fifty ended in another state."}, "notes": ["A learned potential took the relaxation's first steps, and DFT finished it. No distortion of lower symmetry was looked for, except any that an order of spins or orbitals brings, so the crystal may be unstable against one.", "The values with spin–orbit coupling rest on a further run, with no atom moved. All the others leave it out. In our tests on six compounds, our DFT code and VASP differed by 0.01 eV per atom on average in the coupling's effect on the formation energy.", "The hull is built from a list of measured and predicted phases of these elements, in the same method. Most of those were relaxed by a learned potential and then loosely by DFT, which in a few left the potential's cell as it was.", "In our tests the cohesive energies of 22 transition metals missed by 0.4 eV per atom on average, and a compound carries its elements' errors in proportion.", "The states at the Fermi level are averaged over about 0.1 eV.", "A label such as Mg1 counts that element's sites, in the structure's order.", "The formation energy is relative to fcc Sr (ferromagnetic in r²SCAN, unlike the real metal; the moments lower that metal by about 8 meV per Sr atom), hcp Mg and fcc Pt.", "Our list of phases has no other structure of this formula, so none was compared."], "structure": {"cell": {"a": 5.897, "b": 6.168, "c": 7.35, "beta": 112.53}, "sites": [["Sr", "2e", 0.0762, 0.25, 0.3789], ["Mg", "2e", 0.0408, 0.25, 0.876], ["Mg", "4f", 0.4714, 0.504, 0.209], ["Pt", "2e", 0.6581, 0.25, 0.5366]], "relaxed_in": "r²SCAN", "before_relaxation": {"source": "a calculated one from the Alexandria database", "space_group": "P2_1/m", "cell": {"a": 5.917, "b": 6.192, "c": 7.395, "beta": 112.23}, "sites": [["Sr", "2e", 0.0784, 0.25, 0.3785], ["Mg", "2e", 0.0458, 0.25, 0.8773], ["Mg", "4f", 0.4731, 0.5034, 0.2097], ["Pt", "2e", 0.6628, 0.25, 0.5388]]}}, "values": {"formation_energy_eV_per_atom": -0.448, "energy_above_hull_meV_per_atom": 83, "cohesive_energy_eV_per_atom": 2.97, "band_gap_eV": 0.0, "states_at_fermi_level_per_eV_per_atom": 0.43, "unenhanced_sommerfeld_coefficient_mJ_per_K2_per_mol_of_atoms": 1.02, "density_g_per_cm3": 4.78, "volume_Å3_per_atom": 24.7, "magnetic_order": "none", "formation_energy_with_spin_orbit_eV_per_atom": -0.429, "band_gap_with_spin_orbit_eV": 0.0, "states_at_fermi_level_with_spin_orbit_per_eV_per_atom": 0.42, "dimensions_of_bonding": 3, "is_polar": false, "nearest_neighbours_Å": {"Mg–Pt": 2.65, "Sr–Pt": 3.1}, "neighbours": {"Sr": "4 Pt (1 at 3.10, 1 at 3.17 and 2 at 3.41 Å), 10 Mg at 3.42 to 3.74 Å and 2 Sr at 3.84 Å", "Mg1": "1 Pt at 2.65 Å, 8 Mg at 3.18 to 3.71 Å and 4 Sr (2 at 3.54, 1 at 3.62 and 1 at 3.74 Å)", "Mg2": "2 Pt at 2.73 Å (81° apart), 6 Mg at 3.03 to 3.51 Å and 3 Sr (1 at 3.42, 1 at 3.52 and 1 at 3.65 Å)", "Pt": "5 Mg (1 at 2.65 and 4 at 2.73 Å) and 4 Sr (1 at 3.10, 1 at 3.17 and 2 at 3.41 Å)"}, "shortest_distances_of_other_pairs_Å": {"Pt–Pt": 3.54}, "lowest_mixture_of_other_formulas": [{"formula": "SrMg2Pt", "space_group": "Cmcm", "share_of_atoms": 0.533, "formation_energy_eV_per_atom": -0.644, "structure_is_by_analogy": true}, {"formula": "Mg3Pt", "space_group": "P6_3cm", "share_of_atoms": 0.267, "formation_energy_eV_per_atom": -0.62, "structure_is_from": "the Materials Project"}, {"formula": "SrMg2", "space_group": "P6_3/mmc", "share_of_atoms": 0.2, "formation_energy_eV_per_atom": -0.111, "structure_is_from": "the Materials Project"}], "energy_above_that_mixture_meV_per_atom": 83}, "notes_on_the_results": {"notes": ["No moments survive from a start with parallel spins."]}, "run_times": {"relaxation_and_ground_state": ["The learned potential PET-MAD, first guess at the structure, which DFT may not use (10 atoms): 18 s on 4 vCPUs (AMD EPYC).", "Our DFT code, r²SCAN single point, 2 runs (10 atoms): 12 s (150 k-points, light settings) and 16 s (36 k-points, spin-polarised) on 4 vCPUs (AMD EPYC).", "Our DFT code, r²SCAN single point, 2 runs (10 atoms): 10 s (350 k-points) and 10 s (150 k-points, spin-polarised, light settings) on 16 vCPUs (AMD EPYC).", "Our DFT code, r²SCAN relaxation, 2 runs (10 atoms): 12 s (350 k-points, 4 steps) and 13 s (160 k-points, 5 steps) on 16 vCPUs (AMD EPYC).", "Our DFT code, r²SCAN single point with band energies (10 atoms, 192 k-points, bands at 272 k-points): 25 s on 16 vCPUs (AMD EPYC).", "Our DFT code, r²SCAN single point with density of states (10 atoms, 80 k-points, 640-point k-mesh for the density of states): 9 s on 16 vCPUs (AMD EPYC).", "Our DFT code, r²SCAN+SOC single point with density of states (10 atoms, 80 k-points, 640-point k-mesh for the density of states): 36 s on 16 vCPUs (AMD EPYC).", "Together these used 34 vCPU-minutes."]}}